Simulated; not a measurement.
{"formula": "CsMnInCl4", "space_group": "P2_1/m", "property": "relaxed structure and formation energy", "method": {"name": "r²SCAN+U+rVV10 (U = 1.7 eV on Mn)", "program": "dft", "known_error": "On oxides and halides with a U in our tests, it missed measured formation enthalpies by 0.03 eV per atom and volumes by 2% on average. Its competing phases and elements may have used any of our builds. Put on one zero, their energies agreed within 0.13 meV per atom in nine of ten, but about one magnetic run in fifty ended in another state."}, "notes": ["A learned potential took the relaxation's first steps, and DFT finished it. No distortion of lower symmetry was looked for, except any that an order of spins or orbitals brings, so the crystal may be unstable against one.", "The hull is built from a list of measured and predicted phases of these elements, in the same method. Most of those were relaxed by a learned potential and then loosely by DFT, which in a few left the potential's cell as it was.", "The energies of the metals with a U, and of O₂, F₂ and Cl₂, each have a shift that is fitted to measured formation enthalpies.", "A label such as Cl1 counts that element's sites, in the structure's order.", "The formation energy is relative to bcc Cs, Mn's fitted energy, fcc In and Cl₂'s fitted energy.", "Our list of phases has no other structure of this formula, so none was compared.", "In our tests on five chlorides and bromides, the gap in r²SCAN with a U was up to 1.5 eV too narrow.", "r²SCAN+U+rVV10 can choose the wrong magnetic order, or give one to a crystal that really has none."], "structure": {"cell": {"a": 6.304, "b": 7.202, "c": 9.584, "beta": 101.15}, "sites": [["Cs", "2e", 0.2404, 0.25, 0.0909], ["Mn", "2e", 0.3995, 0.25, 0.7034], ["In", "2e", 0.847, 0.25, 0.4793], ["Cl", "2e", 0.3755, 0.25, 0.4524], ["Cl", "2e", 0.7447, 0.25, 0.8452], ["Cl", "4f", 0.2269, 0.5168, 0.773]], "relaxed_in": "r²SCAN+U+rVV10 (U = 1.7 eV on Mn)", "before_relaxation": {"source": "a calculated one from the Alexandria database", "space_group": "P2_1/m", "cell": {"a": 6.779, "b": 7.463, "c": 9.823, "beta": 106.46}, "sites": [["Cs", "2e", 0.2454, 0.25, 0.0903], ["Mn", "2e", 0.4129, 0.25, 0.7067], ["In", "2e", 0.8238, 0.25, 0.4924], ["Cl", "2e", 0.3662, 0.25, 0.4585], ["Cl", "2e", 0.7645, 0.25, 0.8251], ["Cl", "4f", 0.2615, 0.5073, 0.7716]]}}, "values": {"formation_energy_eV_per_atom": -1.623, "energy_above_hull_meV_per_atom": 65, "band_gap_eV": 3.1, "gap_is_direct": false, "least_direct_gap_eV": 3.12, "density_g_per_cm3": 3.46, "volume_Å3_per_atom": 30.49, "magnetic_order": "antiferromagnetic", "kind_of_order_is_decided_in_this_method": true, "net_moment_μB_per_formula_unit": 0.0, "dimensions_of_bonding": 3, "is_polar": false, "nearest_neighbours_Å": {"Mn–Cl": 2.33, "In–Cl": 2.91, "Cs–Cl": 3.4}, "neighbours": {"Cs": "10 Cl at 3.40 to 3.83 Å [1 more Cl at 4.31 Å]", "Mn": "4 Cl (1 at 2.33, 2 at 2.37 and 1 at 2.38 Å) [MnCl₄ tetrahedron, angles 105 to 117°]", "In": "4 Cl (2 at 2.91, 1 at 2.93 and 1 at 3.39 Å) [InCl₄, all to one side, with angles of 71, 86 and 171°; 1 more Cl at 3.69 Å]", "Cl1": "1 Mn at 2.38 Å, 2 In at 2.93 and 3.39 Å and 1 Cs at 3.40 Å", "Cl2": "1 Mn at 2.33 Å and 3 Cs (1 at 3.53 and 2 at 3.65 Å)", "Cl3": "1 Mn at 2.37 Å, 1 In at 2.91 Å (Mn–Cl–In 104°) and 3 Cs (1 at 3.59, 1 at 3.76 and 1 at 3.83 Å)"}, "shortest_distances_of_other_pairs_Å": {"Mn–In": 3.72}, "lowest_mixture_of_other_formulas": [{"formula": "CsMnCl3", "space_group": "R-3m", "share_of_atoms": 0.714, "formation_energy_eV_per_atom": -1.982, "structure_is_from": "the Materials Project"}, {"formula": "In7Cl9", "space_group": "Pa-3", "share_of_atoms": 0.254, "formation_energy_eV_per_atom": -1.074, "structure_is_from": "the Materials Project"}, {"formula": "In", "share_of_atoms": 0.032}], "energy_above_that_mixture_meV_per_atom": 65}, "notes_on_the_results": {"notes": ["Through its 4 Cl, Mn shares corners with 4 In. Through its 4 Cl, In shares corners with 4 Mn and 2 In (In–Cl–In 171°). That count leaves out Cs.", "Occupations of the d shells' natural orbitals, out of 1 for each spin, with U = 1.7 eV on Mn: Mn, majority 1.00 × 2, 0.99 × 3 and minority 0.08 × 2, 0.07, 0.04 × 2.", "The band gap is indirect, from the zone-boundary point k = (0.5, 0.5, −0.5) to a point near k = (0.49, 0.19, −0.47). At their nearest, the two edges' k-points lie 0.27 Å⁻¹ apart. The least direct gap lies at a point near k = (0.49, 0.2, −0.43). Here k is in the reciprocal axes of the conventional cell."]}, "run_times": {"relaxation_and_ground_state": ["The learned potential PET-OMat, first guess at the structure, which DFT may not use (14 atoms): 9 s on 4 vCPUs (AMD EPYC).", "r²SCAN+U+rVV10 single point, 5 runs (14 atoms, spin-polarised): from 16 s (16 k-points, light settings) to 45 s (24 k-points) on 4 vCPUs (Intel Xeon), summing to 1.9 min.", "r²SCAN+U+rVV10 single point, 14 runs (spin-polarised, light settings): from 7 s (28 atoms, 8 k-points) to 21 s (14 atoms, 40 k-points) on 16 vCPUs, summing to 3.2 min.", "r²SCAN+U+rVV10 relaxation, 4 runs (14 atoms, spin-polarised): from 8 s (24 k-points, 2 steps) to 49 s (24 k-points, 10 steps) on 16 vCPUs, summing to 1.9 min.", "r²SCAN+U+rVV10 single point with band energies, 3 runs (14 atoms, 90 k-points, spin-polarised): from 47 s (bands at 45 k-points) to 74 s (bands at 37 k-points) on 16 vCPUs (Intel Xeon), summing to 3.2 min.", "Together these used 2.4 vCPU-hours."]}}